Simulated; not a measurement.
{"formula": "AgGaSe2", "space_group": "I-42d", "property": "point defect", "of": {"defect": "F on Se's site"}, "method": {"name": "HSE06 supercell at one k-point, with the atoms held where r²SCAN+rVV10 left them after a search in PBEsol, and corrected for its size", "program": "VASP 6.6.1, with our DFT code for the band gap and the permittivities, and pydefect 0.10.1 for the correction"}, "notes": ["Only the nearest neighbours are listed, so longer bonds may be left out.", "The remaining notes are on the crystal's structure and ground state.", "r²SCAN+rVV10 puts Cu's and Ag's filled d levels too high, so such a compound's gap is typically 0.6 to 1.1 eV too narrow, and can close."], "caution": "Some of these results are doubtful; see the notes after them.", "values": {"host_band_gap_eV": 1.44, "stable_charges": [1, -1], "transition_levels": [{"charges": "+1/-1", "above_valence_band_eV": 1.26, "below_conduction_band_eV": 0.17}]}, "structure": {"cell": {"a": 5.989, "c": 10.916}, "sites": [["Ag", "4a", 0, 0, 0], ["Ga", "4b", 0, 0, 0.5], ["Se", "8d", 0.2813, 0.25, 0.125]], "relaxed_in": "r²SCAN+rVV10", "starting_structure": "a calculated one from the Open Quantum Materials Database"}, "ground_state": {"method": "r²SCAN+rVV10", "program": "our DFT code", "energy_above_hull_meV_per_atom": 0, "magnetic_order": "none"}, "notes_on_the_results": {"notes": ["Charges from +1 to −1 were calculated, in a supercell of 48 atoms whose images lie 10.9 Å apart. There, at one mean-value k-point, away from Γ, VASP relaxed twelve defect structures with PBEsol, and then, with r²SCAN+rVV10, the best at each charge that the defect held. A relaxation stops, often at its first step in the second functional, once it is predicted to gain under 4 meV more in the first or 8 meV in the second, and that gain is counted. One that runs out of steps may have up to 50 meV left. The size correction (after Kumagai and Oba) uses a static permittivity of 10.4. Of two sites it is on the one that is lowest at a charge of +1, by 0.01 eV in PBEsol. Its other charges were started only there, and on another site its levels may differ.", "VASP then ran HSE06 on three of the defect's structures and on the perfect cell, with the atoms held. Those are the states that were stable in r²SCAN or might become so, and the hybrid hasn't tested any other charge. The valence-band top is the perfect cell's highest level, moved by r²SCAN's step from its k-point to the true top, and the gap of 1.4 eV is HSE06's by our DFT code.", "As the Fermi level rises through the gap, the defect's charge goes from +1 to −1. (+1/−1) lies 1.26 eV above the valence-band top and 0.17 eV below the conduction-band bottom. It takes more than one electron at once (negative U), and there the charge 0 lies 0.16 eV higher by a hydrogen-like estimate.", "Counting from the valence-band top, the study from r²SCAN+rVV10's energies, in the same gap, has (+1/−1) at 1.01 eV.", "At a charge of +1, it has 2 Ga at 1.99 Å, where Se had 2 Ga at 2.41 Å and 2 Ag at 2.63 Å (of which 2 Ag are now 3.85 to 4.00 Å away), and lies 0.9 Å off the site. At a charge of −1, it has 2 Ga at 1.84 to 2.58 Å and 2 Ag at 2.54 to 2.83 Å, where Se had 2 Ga at 2.41 Å and 2 Ag at 2.63 Å, and lies 1.1 Å off the site, and one Ga atom has moved 0.9 Å towards the defect's site.", "The remaining notes are on the crystal's structure and ground state.", "The crystal's relaxation began in space group Cc with 8 atoms in the primitive cell, and ended within 0.03 Å of the higher symmetry of space group I-42d.", "An estimate puts this formula's other structure higher. It rests on a stored DFT result in our DFT code's r²SCAN+rVV10."], "on_the_method": {"known_error": "Twenty donors' levels were 0.13 eV from measured ones on average, but the eight deeper than 0.1 eV were 0.3 off and the worst 1.2."}}, "run_times": {"this_property": ["Our DFT code, r²SCAN single point, 2 runs (8 atoms): 10 s (60 k-points) and 26 s (200 k-points) on 4 vCPUs (AMD EPYC).", "Our DFT code, r²SCAN single point with band energies (8 atoms, 120 k-points, bands at 172 k-points): 15 s on 16 vCPUs (AMD EPYC).", "Our DFT code, r²SCAN single point with band energies, 2 runs (8 atoms): 17 s (5×5×5 k-mesh, bands at 4 k-points) and 19 s (120 k-points, bands at 5 k-points) on 4 vCPUs (AMD EPYC).", "Our DFT code, HSE06 single point with band energies (8 atoms, 75 k-points, bands at 3 k-points): 1.8 min on 16 vCPUs (AMD EPYC).", "Our DFT code, r²SCAN DFPT Γ-point phonons, permittivity and Born charges with their ground state (8 atoms, 120 k-points, further k-points of its own for the field's response): 1.8 min on 16 vCPUs (AMD EPYC).", "pydefect, finite-size charge corrections, 17 runs: 2 to 4 s each on 4 vCPUs, summing to 48 s.", "Its runs, timed or not, include those on the perfect crystal, and the semilocal search for the defect's structures."]}}